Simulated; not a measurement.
{"formula": "C14H11ClN2OS", "space_group": "P-1", "property": "refractive index and optical absorption", "method": {"name": "r²SCAN+rVV10 by independent particles, moved to HSE06's gap, without excitons, local fields, phonons or spin–orbit coupling", "program": "dft", "known_error": "In our tests on three crystals of molecules or rare-gas atoms the refractive index was 6 to 9% too high, partly because their relaxed cells are denser than the measured ones."}, "notes": ["Local fields, which are strong in a molecule or a molecular ion, would lower the index most along its bonds, and can halve the birefringence, though they hardly changed a carbonate's.", "The onsets rest on HSE06's gap, which is too narrow in such crystals, and leave out excitons, which lower a real edge and so take back much of that error, or reverse it. In our two tests, that gap lay 0.3 and 0.4 eV above the measured edge of absorption.", "Coordinates of k are in the reciprocal axes of the conventional cell.", "The remaining notes are on the crystal's structure and ground state.", "In a crystal of molecules, the gap in r²SCAN+rVV10 was typically 35 to 45% narrower than by G₀W₀ in our tests."], "values": {"refractive_index_at_long_wavelengths": 1.89, "electronic_permittivity": 3.58, "refractive_index_at_589_nm": 1.98, "refractive_index_at_589_nm_by_polarisation": {"at 24° from a": 1.62, "at 31° from b": 2.05, "at 58° from c": 2.22}, "birefringence_at_long_wavelengths": 0.504, "birefringence_at_589_nm": 0.605, "abbe_number": 12, "onset_of_direct_absorption_at_1_per_μm_eV": 3.27, "onset_above_band_gap_eV": 0.04, "onset_of_direct_absorption_at_10_per_μm_eV": 3.34, "direct_absorption_at_589_nm_per_μm": 0, "efficiency_of_an_ideal_solar_cell_0.5_μm_thick_by_direct_absorption_percent": 2.5}, "structure": {"cell": {"a": 3.844, "b": 12.253, "c": 14.765, "alpha": 65.58, "beta": 90.42, "gamma": 82.92}, "sites": [["C", "2i", -0.0024, 0.1392, 0.266], ["C", "2i", 0.0093, 0.1189, 0.1796], ["C", "2i", 0.1079, 0.9471, 0.6469], ["C", "2i", 0.0943, 0.9878, 0.8183], ["C", "2i", 0.2021, 0.0531, 0.6458], ["C", "2i", 0.1998, 0.0738, 0.7314], ["C", "2i", 0.2392, 0.304, 0.0582], ["C", "2i", 0.2521, 0.6175, 0.3537], ["C", "2i", 0.345, 0.6845, 0.258], ["C", "2i", 0.3472, 0.4923, 0.3979], ["C", "2i", 0.3641, 0.297, 0.8949], ["C", "2i", 0.3663, 0.4983, 0.749], ["C", "2i", 0.4598, 0.565, 0.6531], ["C", "2i", 0.4667, 0.3733, 0.7942], ["H", "2i", 0.0746, 0.2212, 0.2654], ["H", "2i", 0.1157, 0.931, 0.5801], ["H", "2i", 0.0924, 1.0042, 0.8852], ["H", "2i", 0.1044, 0.6627, 0.3938], ["H", "2i", 0.1414, 0.1629, 0.0347], ["H", "2i", 0.2061, 0.5435, 0.7868], ["H", "2i", 0.2688, 0.7815, 0.2216], ["H", "2i", 0.2732, 0.4396, 0.4726], ["H", "2i", 0.279, 0.1558, 0.7307], ["H", "2i", 0.3768, 0.662, 0.6181], ["H", "2i", 0.4136, 0.4348, 0.9384], ["O", "2i", 0.3116, 0.1915, 0.9184], ["N", "2i", 0.1201, 0.1967, 0.0879], ["N", "2i", 0.3344, 0.3515, 0.9598], ["S", "2i", 0.287, 0.3836, 0.1244], ["Cl", "2i", 0.3219, 0.1629, 0.5353]], "relaxed_in": "r²SCAN+rVV10", "starting_structure": "a measured one from the Crystallography Open Database"}, "ground_state": {"method": "r²SCAN+rVV10", "program": "dft", "energy_above_hull_meV_per_atom": 236, "magnetic_order": "none"}, "notes_on_the_results": {"notes": ["Every transition is moved up by 0.73 eV, which makes the least direct gap 3.23 eV, as in HSE06. That is also its band gap.", "The transition across r²SCAN+rVV10's least direct gap, at the zone-boundary point k = (0, 0, 0.5), is forbidden or nearly so: its Kane energy 2|p|²/m is under 0.01 eV. The first transition at that point whose mean Kane energy is 1 eV or more lies 0.93 eV higher.", "Some polarisation reaches 1 per μm at 3.24 eV, and at 3.46 eV all of them do, a spread of 0.22 eV. The first polarisation lies at 33° from b and the last at 26° from a, 76° apart.", "Up to 10 eV, the mean ε₂, smoothed by 0.1 eV, has peaks of 2.0 at 3.6 eV, 4.2 at 4.5 eV and 4.4 at 5.8 eV."]}, "run_times": {"this_property": ["HSE06 single point with band energies (60 atoms, 20 k-points, bands at 6 k-points): 56 s on 32 vCPUs (Intel Xeon).", "r²SCAN+rVV10 single point with independent-particle optics (60 atoms, 36 k-points, 18-point k-mesh for the optics, 245 bands, k·p interpolation between the k-points): 80 s on 16 vCPUs (Intel Xeon).", "r²SCAN+rVV10 single point with independent-particle optics (60 atoms, 36 k-points, 1 k-point for the optics, 79 empty bands): 28 s on 16 vCPUs (AMD EPYC).", "Together these used 59 vCPU-minutes."]}}